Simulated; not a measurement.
{"material": "TiAl on c-BN(001)", "family": "contacts to nitride semiconductors", "design": {"semiconductor": "c-BN", "face": "(001)", "contact": "TiAl"}, "name": "TiAl on c-BN(001)", "semiconductor": "c-BN", "semiconductor_face": "(001)", "contact": "TiAl", "contact_structure": "L1₀", "contact_space_group": "P4/mmm", "spin": "none, so any magnetic order is left out", "terminating_element": null, "segregated_element": null, "method": "Periodic cells of alternating semiconductor and contact, each with two interfaces and its own orientation of the contact, which takes the strain. The learned potential PET-MAD chose each cell's endings and arrangement. Our DFT code then relaxed all but the semiconductor's middle in r²SCAN (PAW, 480 eV). A barrier joins r²SCAN's Fermi level to the bulk's HSE06 band edges through the electrostatic potential in that middle, with spin–orbit coupling in the valence edge. It and the interface energy are means of the cell's two interfaces. The interface energy is against the bulk semiconductor and the strained contact, whose strain energy is the learned potential's, at the chemical potentials given, which are in the middle of any range that is left free, and against the pure element for any added atoms. That with no reservoir has each cell at the potentials that favour it least, of those that the two crystals allow. A relaxation has settled once its forces are under 0.12 eV/Å and the next step promises under 0.03 eV, or once they are under 0.35 eV/Å and two steps have gained under 0.03 eV.", "check_against_measurements": {"summary": "This method failed its comparison with measurements on such contacts. Against published electron barriers of 13 contacts on GaN and AlN, it was 1.16 eV off (root mean square), though studies of n-type and p-type layers differ by more than that among themselves. Within one study, the difference between two contacts was 1.00 eV off, which is worse than the 0.42 eV of predicting none. AlGaN₂, BN, most compounds and interface energies are unchecked. That comparison came before the search was made to favour stoichiometric faces, and a rerun of most of its cases was still worse than predicting none. The calculated gaps of GaN and AlN are 3.15 and 5.61 eV, against a measured 3.43 (Liu et al., MRS Proceedings) and 6.02 (Physical Review B 82, 075208, 2010). So these values are this method's, and aren't known to be a real contact's.", "properties": {}}, "notes": ["with one cell, the barrier is that of the arrangement found, and another search could give a different one", "every interface is clean and at 0 K; the search lets the outer 3 to 4 Å of each crystal mix, which for a reactive metal can take up most or all of the contact, as that may be only 11 Å thick", "the search is short and can miss the lowest arrangement, and the barriers have no image lowering or band bending", "the k-mesh is shifted to leave out the zone's centre, so states at a band's very edge aren't sampled; a negative barrier means that the Fermi level lies in the band, and its size is rough", "VASP supplied the band edges' small steps from the k-mesh to the true extrema, and the spin–orbit shift", "in choosing the cells, any more or less N than a stoichiometric face has was priced at whichever end of the semiconductor's range of chemical potentials favours it least"], "caution": "Some of these results are doubtful; see the notes after them.", "electron_barrier_eV": 2.13, "hole_barrier_eV": 3.65, "hse06_band_gap_eV": 5.78, "interface_energy_J_per_m2": 2.06, "interface_energy_with_no_reservoir_J_per_m2": 3.47, "values_are": "means over the cells", "cells_without_a_result": 0, "barrier_standard_error_eV": 0.27, "barrier_standard_error_is": "from the 0.27 eV by which such a contact's cells usually scatter", "chemical_potentials_against_the_elements_eV": {"B": -1.32, "N": -1.32, "Ti": -0.45, "Al": -0.45}, "cells": [{"contact_face": "(001)", "contact_strains_percent": [1.6, 1.6], "area_angstrom2": 32.6, "formula": "Al12B45N48Ti16", "electron_barrier_eV": 2.13, "hole_barrier_eV": 3.65, "interface_energy_J_per_m2": 2.06, "k_mesh": [6, 6, 1], "largest_force_eV_per_angstrom": 0.332, "relaxation_settled": true, "thickest_mixed_layer_angstrom": 0.0, "contact_atoms": 28, "contact_atoms_over_3.6_angstrom_from_the_semiconductors": 14, "structure_from_the_learned_potential": {"lattice_angstrom": [[2.555, 5.11, 0.0], [-5.11, 2.555, 0.0], [1.213, 0.56, 31.516]], "species": ["Al", "Al", "Al", "Al", "Ti", "Ti", "Ti", "Ti", "N", "N", "N", "N", "B", "B", "B", "B", "B", "N", "N", "N", "N", "N", "B", "B", "B", "B", "B", "N", "N", "N", "N", "N", "B", "B", "B", "B", "B", "N", "N", "N", "N", "N", "B", "B", "B", "B", "B", "N", "N", "N", "N", "N", "B", "B", "B", "B", "B", "N", "N", "N", "N", "N", "B", "B", "B", "B", "B", "N", "N", "N", "N", "N", "B", "B", "B", "B", "B", "N", "N", "N", "N", "N", "B", "B", "B", "B", "B", "N", "N", "N", "N", "N", "B", "B", "B", "B", "B", "N", "N", "N", "N", "Ti", "Ti", "Ti", "Ti", "Al", "Al", "Al", "Al", "Ti", "Ti", "Ti", "Ti", "Al", "Al", "Al", "Al", "Ti", "Ti", "Ti", "Ti"], "cartesian_positions_angstrom": [[-3.402, 5.439, -11.787], [-0.979, 4.159, -11.764], [-4.72, 2.91, -11.65], [-2.156, 1.6, -11.646], [-2.878, 3.451, -9.639], [-1.525, 5.964, -9.604], [0.227, 3.215, -9.497], [-0.91, 0.63, -9.134], [-0.124, 5.031, -8.626], [-3.196, 5.183, -8.472], [-3.972, 2.482, -8.164], [-1.273, 2.484, -8.162], [-2.637, 2.535, -7.286], [0.312, 5.107, -7.235], [2.511, 5.112, -7.16], [-2.694, 5.136, -7.154], [-0.263, 2.557, -7.102], [-2.555, 3.852, -6.362], [0.045, 3.823, -6.352], [0.008, 6.376, -6.35], [0.016, 1.315, -6.292], [-2.547, 6.367, -6.298], [-1.284, 3.852, -5.407], [-1.257, 6.369, -5.414], [-1.297, 1.288, -5.391], [-3.832, 3.848, -5.391], [1.288, 3.819, -5.38], [-3.824, 2.554, -4.531], [-1.274, 5.111, -4.517], [-1.284, 2.563, -4.52], [1.279, 5.112, -4.516], [-3.828, 5.113, -4.501], [0.004, 5.111, -3.599], [-2.556, 2.556, -3.602], [-2.553, 5.11, -3.594], [0.007, -0.0, -3.604], [-0.001, 2.556, -3.598], [0.0, 6.387, -2.71], [-2.555, 3.832, -2.71], [-2.555, 6.387, -2.71], [0.0, 1.278, -2.71], [0.0, 3.832, -2.71], [1.278, 3.832, -1.807], [-1.278, 1.278, -1.807], [-1.278, 3.832, -1.807], [-1.278, 6.387, -1.807], [-3.832, 3.832, -1.807], [1.278, 5.11, -0.903], [-1.278, 2.555, -0.903], [-1.278, 5.11, -0.903], [-3.832, 2.555, -0.903], [-3.832, 5.11, -0.903], [-2.555, 5.11, 0.0], [0.0, 0.0, 0.0], [0.0, 2.555, 0.0], [0.0, 5.11, 0.0], [-2.555, 2.555, 0.0], [-2.555, 6.387, 0.903], [0.0, 1.278, 0.903], [0.0, 3.832, 0.903], [0.0, 6.387, 0.903], [-2.555, 3.832, 0.903], [-1.278, 3.832, 1.807], [-1.278, 6.387, 1.807], [-3.832, 3.832, 1.807], [1.278, 3.832, 1.807], [-1.278, 1.278, 1.807], [-1.278, 5.11, 2.71], [-3.832, 2.555, 2.71], [-3.832, 5.11, 2.71], [1.278, 5.11, 2.71], [-1.278, 2.555, 2.71], [0.002, 2.561, 3.599], [-0.0, 5.109, 3.601], [-2.556, 2.559, 3.594], [-2.554, 5.111, 3.594], [0.001, 0.004, 3.595], [-2.559, 6.388, 4.491], [-2.557, 1.282, 4.512], [-2.556, 3.829, 4.513], [0.011, 1.286, 4.515], [-0.003, 3.829, 4.526], [-1.267, 1.298, 5.381], [1.292, 3.838, 5.383], [-1.301, 6.391, 5.377], [-3.812, 3.844, 5.403], [-1.299, 3.826, 5.414], [1.311, 5.096, 6.281], [-1.301, 5.115, 6.293], [-1.288, 2.546, 6.34], [-3.843, 2.525, 6.348], [-3.812, 5.118, 6.359], [-0.002, 0.281, 7.088], [-2.528, 5.252, 7.15], [-0.0, 5.164, 7.153], [-2.56, 2.251, 7.227], [-0.024, 2.648, 7.28], [-0.069, 1.285, 8.155], [-0.071, 3.981, 8.156], [-2.494, 5.736, 8.471], [-2.635, 2.684, 8.618], [0.638, 6.022, 9.127], [-4.447, 2.312, 9.487], [-1.701, 4.079, 9.601], [0.884, 2.861, 9.632], [-0.966, 2.147, 11.641], [0.339, 4.712, 11.645], [-3.513, 3.522, 11.757], [-2.238, 5.95, 11.779], [-0.322, 0.25, 13.725], [-2.855, 1.513, 13.718], [0.93, 2.816, 13.753], [-1.602, 4.078, 13.745], [-0.963, 2.154, 15.754], [-3.524, 3.436, 15.744], [0.321, 4.724, 15.764], [-2.239, 6.004, 15.754], [-0.309, 0.269, 17.795], [-2.874, 1.522, 17.769], [0.952, 2.803, 17.776], [-1.614, 4.056, 17.75]]}, "structure_relaxed_in_r2scan": {"lattice_angstrom": [[2.555, 5.11, 0.0], [-5.11, 2.555, 0.0], [1.268, 0.577, 31.422]], "species": ["Al", "Al", "Al", "Al", "Ti", "Ti", "Ti", "Ti", "N", "N", "N", "N", "B", "B", "B", "B", "B", "N", "N", "N", "N", "N", "B", "B", "B", "B", "B", "N", "N", "N", "N", "N", "B", "B", "B", "B", "B", "N", "N", "N", "N", "N", "B", "B", "B", "B", "B", "N", "N", "N", "N", "N", "B", "B", "B", "B", "B", "N", "N", "N", "N", "N", "B", "B", "B", "B", "B", "N", "N", "N", "N", "N", "B", "B", "B", "B", "B", "N", "N", "N", "N", "N", "B", "B", "B", "B", "B", "N", "N", "N", "N", "N", "B", "B", "B", "B", "B", "N", "N", "N", "N", "Ti", "Ti", "Ti", "Ti", "Al", "Al", "Al", "Al", "Ti", "Ti", "Ti", "Ti", "Al", "Al", "Al", "Al", "Ti", "Ti", "Ti", "Ti"], "cartesian_positions_angstrom": [[-3.415, 5.422, -11.806], [-1.011, 4.189, -11.797], [-4.756, 2.898, -11.674], [-2.187, 1.612, -11.66], [-2.953, 3.46, -9.688], [-1.543, 5.935, -9.64], [0.202, 3.217, -9.587], [-0.923, 0.595, -9.144], [-0.158, 5.024, -8.6], [-3.263, 5.2, -8.469], [-3.993, 2.476, -8.171], [-1.26, 2.46, -8.16], [-2.627, 2.515, -7.324], [0.269, 5.098, -7.233], [2.518, 5.099, -7.166], [-2.731, 5.142, -7.172], [-0.241, 2.556, -7.119], [-2.573, 3.845, -6.376], [0.024, 3.825, -6.331], [-0.003, 6.376, -6.342], [0.006, 1.298, -6.295], [-2.571, 6.37, -6.29], [-1.3, 3.856, -5.442], [-1.272, 6.366, -5.434], [-1.3, 1.288, -5.409], [-3.84, 3.834, -5.419], [1.267, 3.809, -5.389], [-3.83, 2.551, -4.524], [-1.28, 5.104, -4.52], [-1.283, 2.572, -4.527], [1.27, 5.106, -4.514], [-3.832, 5.097, -4.501], [-0.006, 5.108, -3.611], [-2.555, 2.558, -3.617], [-2.558, 5.108, -3.606], [-0.002, -0.0, -3.615], [-0.004, 2.555, -3.609], [0.0, 6.387, -2.71], [-2.555, 3.832, -2.71], [-2.555, 6.387, -2.71], [0.0, 1.278, -2.71], [0.0, 3.832, -2.71], [1.278, 3.832, -1.807], [-1.278, 1.278, -1.807], [-1.278, 3.832, -1.807], [-1.278, 6.387, -1.807], [-3.832, 3.832, -1.807], [1.278, 5.11, -0.903], [-1.278, 2.555, -0.903], [-1.278, 5.11, -0.903], [-3.832, 2.555, -0.903], [-3.832, 5.11, -0.903], [-2.555, 5.11, 0.0], [0.0, 0.0, 0.0], [0.0, 2.555, 0.0], [0.0, 5.11, 0.0], [-2.555, 2.555, 0.0], [-2.555, 6.387, 0.903], [0.0, 1.278, 0.903], [0.0, 3.832, 0.903], [0.0, 6.387, 0.903], [-2.555, 3.832, 0.903], [-1.278, 3.832, 1.807], [-1.278, 6.387, 1.807], [-3.832, 3.832, 1.807], [1.278, 3.832, 1.807], [-1.278, 1.278, 1.807], [-1.278, 5.11, 2.71], [-3.832, 2.555, 2.71], [-3.832, 5.11, 2.71], [1.278, 5.11, 2.71], [-1.278, 2.555, 2.71], [0.003, 2.557, 3.617], [-0.0, 5.108, 3.615], [-2.557, 2.561, 3.611], [-2.557, 5.11, 3.605], [0.001, 0.003, 3.609], [-2.565, 6.384, 4.5], [-2.557, 1.283, 4.511], [-2.565, 3.835, 4.521], [0.016, 1.283, 4.525], [-0.002, 3.829, 4.529], [-1.267, 1.295, 5.408], [1.283, 3.832, 5.42], [-1.299, 6.392, 5.389], [-3.813, 3.847, 5.444], [-1.302, 3.822, 5.432], [1.296, 5.099, 6.291], [-1.296, 5.12, 6.29], [-1.29, 2.554, 6.338], [-3.842, 2.524, 6.333], [-3.82, 5.12, 6.377], [-0.002, 0.235, 7.118], [-2.522, 5.28, 7.172], [-0.011, 5.141, 7.163], [-2.566, 2.281, 7.23], [-0.042, 2.622, 7.322], [-0.096, 1.256, 8.158], [-0.079, 3.987, 8.168], [-2.465, 5.808, 8.47], [-2.644, 2.705, 8.598], [0.594, 6.026, 9.139], [-4.452, 2.353, 9.592], [-1.734, 4.089, 9.64], [0.902, 2.947, 9.684], [-0.943, 2.172, 11.657], [0.347, 4.75, 11.67], [-3.472, 3.55, 11.798], [-2.241, 5.964, 11.808], [-0.297, 0.282, 13.702], [-2.821, 1.536, 13.709], [0.95, 2.846, 13.737], [-1.582, 4.112, 13.732], [-0.931, 2.185, 15.711], [-3.499, 3.469, 15.707], [0.344, 4.754, 15.715], [-2.218, 6.028, 15.71], [-0.28, 0.306, 17.718], [-2.855, 1.546, 17.691], [0.975, 2.83, 17.714], [-1.586, 4.08, 17.683]]}}], "notes_on_the_results": {"notes": ["in cell 1 the two interfaces together hold much more N than the semiconductor's formula gives, as the search could add and remove atoms; a real contact with less N to draw on could have another barrier", "the search could add or remove atoms at the chemical potentials given, as if from a reservoir, and the interface energy includes what that gained; had the two crystals been their only source, with pure elements left over, the same cells would give 3.47 J/m², or less if those elements reacted in turn"]}, "run_times": ["structure search with the learned potential PET-MAD, 2 runs (120 to 121 atoms): 834 to 838 s each on 16 vCPUs (AMD EPYC).", "r²SCAN relaxation in our DFT code (121 atoms): 122 s on 16 vCPUs (AMD EPYC).", "r²SCAN single point in our DFT code (121 atoms): 347 s on 16 vCPUs (AMD EPYC)."]}